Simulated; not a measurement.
{"formula": "Cs2CeI6", "space_group": "Fm-3m", "property": "band gap", "method": {"name": "HSE06, without phonons or spin–orbit coupling, but for the values that name the coupling", "program": "dft", "known_error": "In our three tests on gaps that end in an empty f level, HSE06 without spin–orbit coupling lay 0 to 1.1 eV above the measured optical gap."}, "notes": ["The change that spin–orbit coupling makes to the gap is from HSE06 made self-consistent with it.", "The remaining notes are on the crystal's structure and ground state.", "r²SCAN leaves the 4f electron of trivalent Ce at the Fermi level, which can make an insulator a metal. A partly filled 4f shell has several states in r²SCAN, and a calculation can end in one that is up to 0.1 eV per atom above the lowest."], "caution": "The crystal's structure or ground state is in some doubt; see the notes after the results.", "structure": {"cell": {"a": 11.815}, "sites": [["Cs", "8c", 0.25, 0.25, 0.25], ["Ce", "4a", 0, 0, 0], ["I", "24e", 0.2544, 0, 0]], "relaxed_in": "r²SCAN+rVV10", "starting_structure": "a calculated one, made by putting other elements into a structure from the Materials Project or the Crystallography Open Database and relaxing it with the learned potential PET-OMat"}, "values": {"band_gap_eV": 1.79, "gap_type": "indirect", "valence_top_at": "Γ", "conduction_bottom_at": "L", "least_direct_gap_eV": 1.84, "least_direct_gap_at": "X", "band_gap_with_spin_orbit_eV": 1.52, "least_direct_gap_with_spin_orbit_eV": 1.7}, "ground_state": {"method": "r²SCAN+rVV10", "program": "dft", "energy_above_hull_meV_per_atom": 0, "band_gap_eV": 0.92, "band_gap_with_spin_orbit_eV": 0.75, "magnetic_order": "none"}, "notes_on_the_results": {"notes": ["The remaining notes are on the crystal's structure and ground state.", "Its Ce comes out tetravalent, with no moment, which is doubtful in a compound without N, O, F or Cl: in our tests Ce was trivalent in all 30 such compounds that had a gap and a measured structure, though most of their formulas ask for that. So the real crystal, if it exists, may have moments on Ce, and then a narrower gap or none, whatever the method's usual error."]}, "run_times": {"this_property": ["HSE06 single point, 2 runs (9 atoms): 17 s (2×2×2 k-mesh) and 46 s (4×4×4 k-mesh) on 16 vCPUs (Intel Xeon).", "HSE06+SOC single point (9 atoms, 2×2×2 k-mesh): 91 s on 16 vCPUs (AMD EPYC).", "Together these used 41 vCPU-minutes."]}}